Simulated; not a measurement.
{"formula": "SnSb2Te4", "space_group": "R-3m", "property": "Mössbauer parameters", "of": {"nucleus": "121Sb"}, "method": {"name": "r²SCAN+rVV10", "program": "dft", "known_error": "These runs use's own PAW data, which differ from the ground state's."}, "notes": ["The parameters are for atoms at rest. Velocities are for the γ ray of 37.13 keV. The coupling is eQVzz, for the ground level's tabulated quadrupole moment Q of −543 mb (Stone, IAEA, INDC(NDS)-0833, 2021).", "Spin–orbit coupling is left out, which can move the gradients at and beside Sn, Sb and Te. In our tests it moved some heavy elements' by next to nothing, and Bi's in Bi₂Se₃ by over half.", "The remaining notes are on the crystal's structure and ground state.", "Without spin–orbit coupling, a narrow gap in r²SCAN+rVV10 of a compound of Sb, Te, Hg or Tl can be too wide as well as too narrow.", "With spin–orbit coupling a gap in r²SCAN+rVV10 is usually too narrow, so it needn't be nearer the real one than the gap without."], "structure": {"cell": {"a": 4.337, "c": 41.914}, "sites": [["Sn", "3a", 0, 0, 0], ["Sb", "6c", 0, 0, 0.4254], ["Te", "6c", 0, 0, 0.1317], ["Te", "6c", 0, 0, 0.2884]], "relaxed_in": "r²SCAN+rVV10", "starting_structure": "a calculated one from the Materials Project"}, "values": {"sites": {"Sb": {"isomer_shift_mm_per_s": -6.14, "quadrupole_coupling_mm_per_s": 0.19, "Vzz_1e21_V_per_m2": -0.44, "asymmetry": 0, "Vzz_axis": "along c"}}}, "ground_state": {"method": "r²SCAN+rVV10", "program": "dft", "energy_above_hull_meV_per_atom": 1, "magnetic_order": "none"}, "notes_on_the_results": {"notes": ["By Löwdin's projections in the DFT code, Sb's valence shell holds 1.93 s and 2.76 p electrons, of which the p orbital along the axis of Vzz holds 0.92 electrons, and the two across it 0.92 each on average. These counts move charge from anions to cations, so they compare only between sites with like neighbours, and to about 0.03 electron. In our tests an imbalance of under 0.2 electron followed the gradient poorly. In a few test crystals an s electron was worth about −19 mm/s of shift, and a p electron +1.", "The isomer shift is against InSb, from the density at the nucleus by a straight line that is fitted to the measured shifts of 16 sites. How well it ranks similar crystals hasn't been tested."]}, "run_times": {"this_property": ["r²SCAN+rVV10 single point with electric field gradients (7 atoms, 2,000 k-points): 70 s on 4 vCPUs (Intel Xeon).", "r²SCAN+rVV10 single point with electric field gradients on a coarser k-mesh as a check (7 atoms, 1,024 k-points): 36 s on 4 vCPUs (Intel Xeon).", "r²SCAN+rVV10 single point (7 atoms, 196 k-points): 26 s on 4 vCPUs (Intel Xeon).", "Together these used 8.8 vCPU-minutes."]}}